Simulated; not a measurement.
{"formula": "Ag5CoF8", "space_group": "I-4", "property": "orbital make-up of the electronic states", "method": {"name": "r²SCAN+U (U = 2.3 eV on Co), with Löwdin's projections of the states", "program": "our DFT code", "known_error": "In our tests on eleven compounds of Cr to Ni, VASP's U, which acts on other orbitals than our DFT code's, gave the d states 1 to 9 points more of the valence edge, in one made the lowest empty state another band's, and moved the d states' centre up by up to 0.4 eV and the anion's p down by up to 0.6 in the five where those were compared, while another choice of orbitals often changes a share by 10 to 60% of itself."}, "notes": ["Our DFT code projects the states on free atoms' orbitals, made orthogonal by Löwdin's method, and our own script averages over energy, so counts and shares are approximate.", "A shell's centre is the mean energy of the middle 80% of its filled states, over all its element's atoms, and its marks are the means around their 10% and 90% points. Its count includes its share of the bonds, so a formally empty shell has one too.", "What a shell has below the lowest energy that is counted, as in the 2s bands of N, O and F, is left out, so its count can be short.", "Energies are from the valence-band top, and states are counted down to −12 eV. A shell may have gaps between its marks, so its centre is a mean and needn't be a level. Weight in a distant band can pull a mark far out, and the centre too.", "The U lowers the filled states of the shell that it acts on and raises the empty ones, so these figures depend on its size.", "The shares of the highest filled and the lowest empty state are means over any states that are degenerate with them. Those within 0.3 eV can differ, since a flatter band nearby can outweigh that state.", "The rest of the states lies in shells that aren't named, such as most elements' outer s, or in no orbital, as between the atoms. Most metals' empty p shells aren't projected on, so their neighbours' counts and shares take in part of that weight.", "The remaining notes are on the crystal's structure and ground state.", "r²SCAN+U can choose the wrong magnetic order, or give one to a crystal that really has none."], "caution": "The crystal's structure or ground state is in some doubt; see the notes after the results.", "values": {"filled_shells": {"Ag 4d": {"electrons_per_atom": 9.8, "centre_eV": -1.5, "lower_mark_eV": -4.1, "upper_mark_eV": -0.5}, "Co 3d": {"electrons_per_atom": 7.1, "centre_eV": -2.62, "lower_mark_eV": -5.4, "upper_mark_eV": -0.3}, "F 2p": {"electrons_per_atom": 5.7, "centre_eV": -3.84, "lower_mark_eV": -5.4, "upper_mark_eV": -1.2}}, "shares_within_0.3_eV_of_the_valence_band_top_percent": {"Ag 4d": 41, "Co 3d": 31, "F 2p": 27, "the rest": 1}, "shares_within_0.3_eV_of_the_conduction_band_bottom_percent": {"Ag 4d": 58, "F 2p": 37, "Co 3d": 2, "the rest": 3}, "shares_of_the_highest_filled_state_percent": {"Ag 4d": 60, "F 2p": 36, "Co 3d": 3, "the rest": 1}, "shares_of_the_lowest_empty_state_percent": {"Ag 4d": 58, "F 2p": 36, "Co 3d": 2, "the rest": 4}, "other_spins_edge_below_the_valence_band_top_eV": 0.05, "other_spins_edge_above_the_conduction_band_bottom_eV": 0.67, "top_and_bottom_have_opposite_spins": true}, "structure": {"cell": {"a": 6.798, "c": 7.908}, "sites": [["Ag", "2a", 0, 0, 0], ["Ag", "8g", 0.0795, 0.2555, 0.6388], ["Co", "2c", 0, 0.5, 0.25], ["F", "8g", 0.0562, 0.2203, 0.3138], ["F", "8g", 0.0568, 0.3055, 0.9787]], "relaxed_in": "r²SCAN+U (U = 2.3 eV on Co)", "starting_structure": "a calculated one from the Alexandria database"}, "ground_state": {"method": "r²SCAN+U", "program": "our DFT code", "energy_above_hull_meV_per_atom": 40, "magnetic_order": "ferromagnetic"}, "notes_on_the_results": {"notes": ["The remaining notes are on the crystal's structure and ground state.", "The crystal's relaxation moved far from the starting structure.", "The electrons with a U may settle in several states, and this is the lowest that a search found in this cell.", "The crystal has moments on Ag, which has no U, and in our tests on such compounds the gap in r²SCAN+U was typically a third of HSE06's."]}, "run_times": {"this_property": ["Our DFT code, r²SCAN+U single point with density of states (14 atoms, 6×6×6 k-mesh, 12×12×12 k-mesh for the density of states, spin-polarised): 92 s on 16 vCPUs (AMD EPYC)."]}}